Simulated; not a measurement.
{"material": "Two layers of HfS₂, antiparallel", "series": ["Two layers of HfS₂, antiparallel: the biaxial strain changes", "Two layers of HfS₂, antiparallel: the vertical pressure changes", "One layer on HfS₂, antiparallel, on a common lattice: the upper layer changes", "HfS₂ on one layer, antiparallel, on a common lattice: the lower layer changes", "Bilayers of one compound, octahedral (T), in which one layer is the mirror image of the other: the compound changes"], "method": "Plane-wave PAW DFT in VASP, with static nuclei and a dipole correction, for a free-standing stack. It's relaxed in r²SCAN+rVV10 at 380 eV and 12×12 k-points, and again in each of rev-vdW-DF2, optB86b-vdW and LDA, on that method's own lattice. The lattice is the lone layer's. HSE06-D3(BJ) gives single points on the r²SCAN+rVV10 structures, at 350 eV and 9×9 k-points. Levels are generalised Kohn–Sham ones, on the mesh and the lines of symmetry, or for HSE06 on its mesh and at the main method's edges and valleys. Spin–orbit coupling is left out unless it's named, and starts with spin were tried in r²SCAN+rVV10. Each layer's type of structure is assumed, and it may never have been made in that form. The whole upper layer is shifted along the cell's long diagonal, and at each shift only its mean place in the plane is held. Each stacking keeps its symmetry, which in the hollows is threefold. Barriers and stresses are read from a Fourier series through those energies and slopes. Real bilayers switch by moving their walls, so the barrier gives no coercive field. The FFT grids are set by hand, so that compared runs share them, and VASP warns wherever one is under its accurate size.", "definitions": "In the eclipsed stacking the facing anions lie over each other, and the hollow ones are a third and two thirds of the cell's long diagonal from it. A stacking's letters are its planes' sites from the bottom, with capitals for the anions and a space between layers. Two layers are parallel if the sites run the same way from the first plane of each to its second. The binding energy is against the layers alone on the same lattice, per area of one interface, and a spacing is between the facing planes of atoms. The potential's step is the electrostatic potential in the vacuum above less that below, and so is positive where the dipole points up. An electron's vacuum level is that much higher below than above. The polarisation is the dipole per area, which is ε₀ times the step. The moved electrons are those that cross the middle of a gap as the layers are put together.", "known_errors": ["Against measurements, r²SCAN+rVV10's mean absolute error, as a share of their mean, is 16% for the steps of BN's and four dichalcogenides' parallel stacks of 2 to 6 layers (chiefly Wang et al., arXiv:2108.07659, and Cao et al., arXiv:2407.20303; 14 values, mostly too low; 18% in changes between like cases, with 13 of 16 the right way; mark met); 2.8% for a BN bilayer's steps up to 1.7 GPa (arXiv:2609.30491; 5 values, mostly too high; 13% in changes between like cases, with 10 of 10 the right way; mark met); 6% for the splittings at K between the layers of WSe₂ (2 values; 36% in changes between like cases, with 1 of 1 the right way; mark met); 7% for bilayers' shear modes (10 values, mostly too low; 29% in changes between like cases, with 4 of 4 the right way; mark met); 6% for their breathing modes (7 values, mostly too low; 48% in changes between like cases, with 5 of 5 the right way; mark met); 51% for a shear wall's width in WS₂ (Weston et al., arXiv:1911.12664, who don't define it; 1 value, too high; mark missed); 0.3% for hexagonal layers' lattice constants, against their bulk crystals' (11 values, mostly too high; 2.2% in changes between like cases, with 53 of 53 the right way; mark met); 1.6% for the distances between layers' middles, against their bulk crystals' (13 values, mostly too high; 3.4% in changes between like cases, with 67 of 67 the right way; mark met). The marks are our own, and were set beforehand.", "Barriers and binding energies weren't checked against measurements. In an early sample of these bilayers, the bridge's energy differs from the RPA's by 6% (40 cases, and 30% at worst) in r²SCAN+rVV10, and by 77% (40 cases, mostly above, and 124% at worst) in HSE06-D3(BJ). Neither the RPA nor HSE06-D3(BJ) has its own spacings, on which that energy depends steeply.", "The LDA has no long-range dispersion. Its binding energies in an early sample of bilayers differ from r²SCAN+rVV10's by 34% (144 cases, mostly below, and 50% at worst).", "In an early sample, Quantum ESPRESSO differs from VASP by 7% (47 cases, mostly below, and at worst −9.9 against +1.9 mV) in the step, and 11% (56 cases, mostly below, and 18% at worst) in the bridge's energy. Each such percentage is the sum of the differences' sizes over the sum of the values'. A later case can differ by more than the sample's worst.", "A Janus layer's own step differs between the codes through Quantum ESPRESSO's potentials, which were made for PBE. In one MoSSe layer its step is 11% under VASP's with PseudoDojo's and 5% over with SG15's, while harder potentials move VASP's by under 2%.", "Band edges and gaps weren't checked against measurements. These methods' gaps, HSE06's included, are usually under a free layer's quasiparticle gap."], "layers_from_the_bottom": [{"layer": "HfS₂", "structure": "octahedral (T)", "r²SCAN+rVV10": {"own_lattice_constant_A": 3.627, "strain_percent": 0.0, "size_of_its_own_step_V": 0.0}}], "symmetry": "The two hollow stackings are each other's mirror images, with the same energy and opposite dipoles. So only the first is listed, and the bridge and the eclipsed stacking have no vertical dipole.", "lattice_constant_A": {"r²SCAN+rVV10": 3.627, "rev-vdW-DF2": 3.617, "optB86b-vdW": 3.612, "LDA": 3.564}, "binding_energy_in_the_lower_hollow_meV_per_A2": {"r²SCAN+rVV10": 16.27, "LDA": 10.54}, "stackings": {"first hollow": {"sites": "AbC AcB", "spacing_A": {"r²SCAN+rVV10": 3.093, "rev-vdW-DF2": 3.02, "optB86b-vdW": 3.027, "LDA": 2.891}, "potential's_step_mV": {"r²SCAN+rVV10": 33.0, "rev-vdW-DF2": 47.2, "optB86b-vdW": 46.3, "LDA": 70.4, "HSE06-D3(BJ)": 24.3}, "upward_force_left_on_the_upper_layer_eV_per_A_per_cell": {"HSE06-D3(BJ)": -0.101}, "electrons_moved_up_1e12_per_cm2": {"r²SCAN+rVV10": [-0.79]}, "rise_of_the_mean_potential_at_the_atoms_between_the_layers_mV": {"r²SCAN+rVV10": 25.8, "rev-vdW-DF2": 38.3, "rev-vdW-DF2 with spin–orbit coupling": 38.5, "optB86b-vdW": 37.8, "LDA": 56.3, "HSE06": 18.2}, "shear_mode_of_rigid_layers_per_cm": {"r²SCAN+rVV10": 13.4, "rev-vdW-DF2": 13.4, "optB86b-vdW": 13.4, "LDA": 13.2}, "breathing_mode_of_rigid_layers_per_cm": {"r²SCAN+rVV10": 30.7, "rev-vdW-DF2": 31.5, "optB86b-vdW": 31.3, "LDA": 32.7}, "gap_eV": {"r²SCAN+rVV10": 1.562, "rev-vdW-DF2": 1.115, "rev-vdW-DF2 with spin–orbit coupling": 1.037, "optB86b-vdW": 1.115, "LDA": 0.874, "HSE06": 2.037}, "valence_and_conduction_edges_against_the_vacuum_above_eV": {"r²SCAN+rVV10": [-6.68, -5.119], "rev-vdW-DF2": [-6.461, -5.346], "rev-vdW-DF2 with spin–orbit coupling": [-6.387, -5.351], "optB86b-vdW": [-6.423, -5.308], "LDA": [-6.322, -5.448], "HSE06": [-6.978, -4.941]}, "their_places": {"r²SCAN+rVV10": ["Γ, with 69% and 31% on the layers from the bottom", "M, with 14% and 86% on the layers from the bottom"], "rev-vdW-DF2 with spin–orbit coupling": ["Γ, with 73% and 27% on the layers from the bottom", "M, with 12% and 88% on the layers from the bottom"], "HSE06": ["Γ, with 63% and 37% on the layers from the bottom", "M, with 28% and 72% on the layers from the bottom"]}}, "bridge": {"sites": "midway between the hollows", "energy_over_the_first_hollow_meV_per_cell": {"r²SCAN+rVV10": 11.79, "LDA": 10.53, "HSE06-D3(BJ)": 18.3}, "spacing_A": {"r²SCAN+rVV10": 3.176, "LDA": 2.977}, "upward_force_left_on_the_upper_layer_eV_per_A_per_cell": {"HSE06-D3(BJ)": -0.098}}, "eclipsed": {"sites": "AbC CbA", "energy_over_the_first_hollow_meV_per_cell": {"r²SCAN+rVV10": 61.58, "optB86b-vdW": 60.09, "LDA": 47.51, "HSE06-D3(BJ)": 95.82}, "spacing_A": {"r²SCAN+rVV10": 3.591, "rev-vdW-DF2": 3.492, "optB86b-vdW": 3.49, "LDA": 3.366}, "upward_force_left_on_the_upper_layer_eV_per_A_per_cell": {"HSE06-D3(BJ)": -0.091}}}, "sliding_between_the_hollows": {"change_in_the_step_from_the_first_to_the_second_mV": {"r²SCAN+rVV10": -66.0, "rev-vdW-DF2": -94.4, "optB86b-vdW": -92.6, "LDA": -140.7, "HSE06-D3(BJ)": -48.7}, "half_the_change_in_polarisation_pC_per_m": {"r²SCAN+rVV10": 0.292, "rev-vdW-DF2": 0.418, "optB86b-vdW": 0.41, "LDA": 0.623, "HSE06-D3(BJ)": 0.215}, "methods_agree_on_that_change's_sign": "yes", "barrier_from_the_lower_hollow_meV_per_cell": {"r²SCAN+rVV10": 11.79, "LDA": 10.53}, "barrier_from_the_lower_hollow_meV_per_A2": {"r²SCAN+rVV10": 1.034, "LDA": 0.957}, "largest_shear_stress_out_of_the_lower_hollow_MPa": {"r²SCAN+rVV10": 248.0, "optB86b-vdW": 249.0, "LDA": 236.0}}, "lone_wall_between_opposite_domains": {"model": "These are worked out from each method's sliding curve and the layer's stiffness, by the continuum Frenkel–Kontorova model of two flat sheets that share the strain, and not from a cell with a wall in it. A shear wall runs along the slip, and a tensile one across it. The width is the slip over its steepest gradient.", "layer's_C11_and_C12_N_per_m": {"r²SCAN+rVV10": [90.8, 16.0], "rev-vdW-DF2": [83.9, 14.4], "optB86b-vdW": [84.6, 14.8], "LDA": [86.6, 15.0]}, "shear_wall's_energy_eV_per_nm": {"r²SCAN+rVV10": 0.684, "rev-vdW-DF2": 0.659, "optB86b-vdW": 0.659, "LDA": 0.638}, "shear_wall's_width_nm": {"r²SCAN+rVV10": 4.97, "rev-vdW-DF2": 4.78, "optB86b-vdW": 4.79, "LDA": 4.97}, "tensile_wall's_energy_eV_per_nm": {"r²SCAN+rVV10": 1.066, "rev-vdW-DF2": 1.024, "optB86b-vdW": 1.025, "LDA": 0.993}, "tensile_wall's_width_nm": {"r²SCAN+rVV10": 7.75, "rev-vdW-DF2": 7.42, "optB86b-vdW": 7.45, "LDA": 7.73}}, "r²SCAN+rVV10_along_the_long_diagonal": {"shift_from_the_eclipsed_stacking_A": [0.0, 1.047, 2.094, 2.618, 3.141], "energy_meV_per_cell": [61.58, 37.01, 0.0, 6.63, 11.79], "spacing_A": [3.591, 3.368, 3.093, 3.141, 3.176], "potential's_step_mV": [0.0, 8.3, 33.0, 23.1, 0.0]}, "r²SCAN+rVV10_structure_in_the_first_hollow": {"cell_A": [[3.1411, -1.8135, 0.0], [3.1411, 1.8135, 0.0], [0.0, 0.0, 23.0]], "fractional_positions": {"S": "0.0000 0.0000 0.3077; 0.6667 0.6667 0.4328; 0.0000 0.0000 0.5672; 0.3333 0.3333 0.6923", "Hf": "0.3333 0.3333 0.3702; 0.6667 0.6667 0.6298"}}, "run_times": ["r²SCAN+rVV10 relaxation in VASP, 5 runs (3 to 6 atoms): 53 to 393 s each on 8 vCPUs (AMD EPYC).", "r²SCAN+rVV10 relaxation in VASP, 6 runs (3 to 6 atoms): 103 to 392 s each on 16 vCPUs (AMD EPYC).", "r²SCAN+rVV10 single point and bands in VASP (6 atoms): 127 s on 16 vCPUs (AMD EPYC).", "r²SCAN+rVV10 single points in VASP (6 atoms): 510 s on 8 vCPUs (AMD EPYC).", "rev-vdW-DF2 relaxation in VASP, 9 runs (3 to 6 atoms): 33 to 386 s each on 8 vCPUs (AMD EPYC).", "rev-vdW-DF2 single point and bands in VASP (6 atoms): 158 s on 8 vCPUs (AMD EPYC).", "rev-vdW-DF2 single point and bands with spin–orbit coupling in VASP (6 atoms): 330 s on 16 vCPUs (AMD EPYC).", "rev-vdW-DF2 single points in VASP (6 atoms): 308 s on 8 vCPUs (AMD EPYC).", "optB86b-vdW relaxation in VASP, 9 runs (3 to 6 atoms): 38 to 605 s each on 8 vCPUs (AMD EPYC).", "optB86b-vdW single point and bands in VASP (6 atoms): 118 s on 8 vCPUs (AMD EPYC).", "optB86b-vdW single points in VASP (6 atoms): 261 s on 8 vCPUs (AMD EPYC).", "LDA relaxation in VASP, 9 runs (3 to 6 atoms): 21 to 424 s each on 8 vCPUs (AMD EPYC).", "LDA single point and bands in VASP (6 atoms): 81 s on 8 vCPUs (AMD EPYC).", "LDA single points in VASP (6 atoms): 128 s on 8 vCPUs (AMD EPYC).", "HSE06-D3(BJ) single point in VASP, 3 runs (6 atoms): 365 to 1,116 s each on 32 vCPUs (AMD EPYC, Intel Xeon).", "r²SCAN+rVV10 single points with spin in VASP (6 atoms): 508 s on 8 vCPUs (AMD EPYC).", "r²SCAN+rVV10 single points of the layers, together and alone, in VASP (6 atoms): 217 s on 8 vCPUs (AMD EPYC)."]}